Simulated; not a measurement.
{"formula": "CdZn7Se8", "space_group": "F-43m", "property": "point defect", "of": {"defect": "interstitial Se"}, "method": {"name": "r²SCAN supercell at one k-point, searched from several starting structures in PBEsol, corrected for its size, and set against HSE06's band edges", "program": "VASP 6.6.1, with our DFT code for the band edges and the permittivity, and pydefect 0.10.1 for the correction", "known_error": "This sort of defect wasn't checked systematically, but donors' levels deeper than 0.1 eV were 0.4 eV from measured ones on average, and anion vacancies' 0.6 eV; formation energies were 0.5 eV off for Schottky and Frenkel pairs, nearly all in halides, and a like calculation of neutral oxygen vacancies was 0.8 eV off."}, "notes": ["Each charge's spin was chosen in PBEsol, at a k-point that splits degenerate levels, so a higher one may be the true one. Only its likeliest places were calculated, so a lower one may have been missed. Only the nearest neighbours are listed, so longer bonds may be left out.", "The remaining notes are on the crystal's structure and ground state.", "The gap in r²SCAN is typically 20 to 30% too narrow, by our tests."], "caution": "Some of these results are doubtful; see the notes after them.", "values": {"host_band_gap_eV": 2.21, "stable_charges": [1, 0], "transition_levels": [{"charges": "+1/0", "above_valence_band_eV": 0.41, "below_conduction_band_eV": 1.81}], "formation_energy_with_fermi_level_at_valence_band_top_eV": {"+2": 1.87, "+1": 1.72, "0": 2.12, "-2": 7.49}, "formation_energy_with_fermi_level_in_mid_gap_eV": 2.12, "growth_for_these_energies": {"favours_the_defect": "most", "chemical_potentials_from_elements_at_0_K_eV": {"Se": 0.0}, "in_equilibrium_with": ["the phases into which the crystal would decompose, in its place", "elemental Se"]}, "opposite_growth": {"chemical_potentials_from_elements_at_0_K_eV": {"Se": -1.53}, "in_equilibrium_with": ["the phases into which the crystal would decompose, in its place", "elemental Cd", "solid ZnSe from the Materials Project"], "adds_to_formation_energy_eV": 1.53}, "unpaired_electrons": {"+1": 1, "0": 0}, "capture_of_a_carrier": {"charge_before": 1, "captures": "electron", "zero_phonon_line_eV": 1.81, "relaxation_energy_eV": 0.3, "mean_phonon_energy_meV": 23, "huang_rhys_factor": 12.7, "classical_barrier_to_nonradiative_capture_eV": 1.94, "emission_peak_if_radiative_eV": 1.51, "emission_width_at_300_K_eV": 0.3}}, "structure": {"cell": {"a": 11.452}, "sites": [["Cd", "4a", 0, 0, 0], ["Zn", "4b", 0.5, 0.5, 0.5], ["Zn", "24g", 0.0007, 0.25, 0.25], ["Se", "16e", 0.3749, 0.3749, 0.3749], ["Se", "16e", 0.8692, 0.8692, 0.8692]], "relaxed_in": "r²SCAN", "starting_structure": "an ordered model of a disordered alloy, made by putting other elements into a structure from the Materials Project or the Crystallography Open Database and relaxing it with the learned potential PET-OMat"}, "ground_state": {"method": "r²SCAN", "program": "our DFT code", "energy_above_hull_meV_per_atom": 12, "magnetic_order": "none"}, "notes_on_the_results": {"notes": ["Charges from +2 to −2 were calculated, in a supercell of 64 atoms whose images lie 11.5 Å apart. There, at one mean-value k-point, away from Γ, VASP relaxed 16 defect structures with PBEsol, and then, with r²SCAN, the best at each charge that the defect held. A relaxation stops, often at its first step in the second functional, once it is predicted to gain under 4 meV more in the first or 8 meV in the second, and that gain is counted. One that runs out of steps may have up to 50 meV left. The size correction (after Kumagai and Oba) uses a static permittivity of 9.6.", "Aligned by the mean electrostatic potential, HSE06's valence-band top lies 0.32 eV below r²SCAN's, and its conduction-band bottom 0.22 eV above r²SCAN's, whose gap is 1.67 eV with the supercell's settings. Unless it is said below, a deep level stays put while those edges move, so its depth changes by that edge's shift.", "No negative state was found to be stable in the gap (though the crossing (0/−2) lies only 0.47 eV inside the conduction band).", "At a charge of 0, it has 1 Se at 2.34 Å and 2 Zn at 2.37 to 2.49 Å, and one Se atom has moved 1.3 Å away from it. At a charge of +1, with one unpaired electron and 65% of the atoms' spin on two Se, it has 1 Se at 2.30 Å and 2 Zn at 2.40 to 2.72 Å, and one Se atom has moved 1.0 Å away from it.", "At a charge of +2 it or the atoms near it can rearrange, but the best such structure that was found misses being stable by 0.16 eV where it comes nearest: it has 3 Se at 2.47 to 2.59 Å, 2 Zn at 2.69 Å and 1 Cd at 2.84 Å.", "These energies put the crystal 12 meV per atom above its competing phases of other formulas, which is within the functional's error, so it is taken as level with them, which narrows the chemical potentials' range or fixes them.", "At a charge of +1 the defect can capture an electron from the conduction-band bottom, which frees 1.81 eV. The atoms then move, by 4.6 amu^½ Å in mass-weighted distance, and give 0.30 eV to phonons, so the emission peaks at 1.51 eV. Of that relaxation, 0.08 eV is the correction for the cell's size, mostly for the ions' polarisation beyond it. The motion and its forces are only those within the cell. By the forces that set off that motion, the phonons' mean energy is 23 meV, and so the Huang–Rhys factor is 13. That makes the band 0.19 eV wide at half its height in the cold, and 0.30 eV at 300 K. The two states' parabolas cross 1.9 eV up, which is the classical barrier to capture without light. Any error in HSE06's gap passes into these energies. Stiff modes rule the phonons' mean energy, so the Huang–Rhys factor is a lower bound. In our tests in GaN, this method's emission peaks were 0.15 to 0.9 eV too low.", "With the Fermi level at the valence-band top, the formation energy is 5.46 eV at a charge of −1. By these runs that charge is never stable, and in a larger cell the defect may not keep it."]}, "run_times": {"this_property": ["Our DFT code, r²SCAN single point (16 atoms, 3×3×3 k-mesh): 6 s on 4 vCPUs (AMD EPYC).", "Our DFT code, HSE06 single point (16 atoms, 3×3×3 k-mesh): 28 s on 16 vCPUs (AMD EPYC).", "Our DFT code, r²SCAN single point with band energies (16 atoms, 4×4×4 k-mesh, bands at 4 k-points): 8 s on 4 vCPUs (AMD EPYC).", "Our DFT code, r²SCAN DFPT Γ-point phonons, permittivity and Born charges with their ground state (16 atoms, 4×4×4 k-mesh, 4×4×4 k-mesh for the density and further k-points of its own for the field's response): 78 s on 16 vCPUs (AMD EPYC).", "pydefect, finite-size charge corrections, 16 runs: 2 to 4 s each on 4 vCPUs, summing to 47 s.", "Its runs, timed or not, include those on the perfect crystal, and any on an element, but not those behind its hull of competing phases."]}}